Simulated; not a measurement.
{"formula": "Cu2FeSiS4", "space_group": "Pmn2_1", "property": "shifts of the vibrations at Γ with pressure", "method": {"name": "harmonic modes at Γ, from force constants by displacements in r²SCAN, in cells with 2% less and more volume, with the shape and atoms relaxed, in the same magnetic order", "program": "The DFT code, with our own scripts for the modes and their slopes", "known_error": "We haven't tested a magnet's slopes against measurement, but in 14 insulators without moments, half of 62 measured slopes, all under 10 cm⁻¹ per GPa, were met within 0.4."}, "notes": ["A Grüneisen parameter is −d ln ν/d ln V, and a slope is that times the frequency over the bulk modulus, both at zero pressure and 0 K.", "In our tests, two codes' Grüneisen parameters differed by up to 0.15 for lines above 170 cm⁻¹, and mostly by up to 0.4 for those from 90 to 150, and none under 90 was compared. For a line near 90 cm⁻¹ that pressure softens fast, they were −5.9 and −4.4.", "Polar modes are taken at their transverse frequencies.", "The magnetic order lowers the symmetry, and so splits some lines. Their means are given.", "The remaining notes are on the crystal's structure and ground state.", "r²SCAN can choose the wrong magnetic order, or give one to a crystal that really has none."], "caution": "The crystal's structure or ground state is in some doubt; see the notes after the results.", "structure": {"cell": {"a": 7.388, "b": 6.343, "c": 6.108}, "sites": [["Cu", "4b", 0.2483, 0.1738, 0], ["Fe", "2a", 0, 0.3441, 0.488], ["Si", "2a", 0, 0.6705, 0.9897], ["S", "2a", 0, 0.3521, 0.8716], ["S", "2a", 0, 0.6788, 0.3421], ["S", "4b", 0.2371, 0.8321, 0.8726]], "relaxed_in": "r²SCAN", "starting_structure": "a calculated one from the Materials Project"}, "values": {"highest_mode_slope_cm-1_per_GPa": 6.1, "highest_mode_gruneisen_parameter": 1.02, "least_gruneisen_parameter_of_modes_from_50_cm-1": -1.3, "modes": [{"frequency_cm-1": 66, "symmetry": "A2", "allowed_in": "Raman", "gruneisen_parameter": -0.7, "slope_cm-1_per_GPa": -0.5, "kinetic_energy_and_motion": "Cu 77%, S 22%"}, {"frequency_cm-1": 74, "symmetry": "A1", "allowed_in": "Raman and infrared", "gruneisen_parameter": -0.6, "slope_cm-1_per_GPa": -0.6, "kinetic_energy_and_motion": "Cu 58%, S 23%, Fe 16%"}, {"frequency_cm-1": 78, "symmetry": "A2", "allowed_in": "Raman", "gruneisen_parameter": -1.3, "slope_cm-1_per_GPa": -1.2, "kinetic_energy_and_motion": "Fe 47%, S 33%"}, {"frequency_cm-1": 86, "symmetry": "A2", "allowed_in": "Raman", "gruneisen_parameter": 0.8, "slope_cm-1_per_GPa": 0.9, "kinetic_energy_and_motion": "Cu 86%"}, {"frequency_cm-1": 87, "symmetry": "B1", "allowed_in": "Raman and infrared", "gruneisen_parameter": 0.1, "slope_cm-1_per_GPa": 0.2, "kinetic_energy_and_motion": "Cu 65%, Fe 18%, S 16%"}, {"frequency_cm-1": 90, "symmetry": "B2", "allowed_in": "Raman and infrared", "gruneisen_parameter": -0.1, "slope_cm-1_per_GPa": -0.1, "kinetic_energy_and_motion": "Cu 47%, Fe 33%, S 20%"}, {"frequency_cm-1": 95, "symmetry": "B1", "allowed_in": "Raman and infrared", "gruneisen_parameter": 0.4, "slope_cm-1_per_GPa": 0.4, "kinetic_energy_and_motion": "Cu 65%, Fe 17%, S 17%"}, {"frequency_cm-1": 96, "symmetry": "A1", "allowed_in": "Raman and infrared", "gruneisen_parameter": 0.1, "slope_cm-1_per_GPa": 0.1, "kinetic_energy_and_motion": "Cu 44%, Fe 33%, S 21%"}, {"frequency_cm-1": 104, "symmetry": "B2", "allowed_in": "Raman and infrared", "gruneisen_parameter": 0.5, "slope_cm-1_per_GPa": 0.7, "kinetic_energy_and_motion": "Cu 61%, S 21%"}, {"frequency_cm-1": 110, "symmetry": "A2", "allowed_in": "Raman", "gruneisen_parameter": 1.4, "slope_cm-1_per_GPa": 1.8, "kinetic_energy_and_motion": "Cu 79%"}, {"frequency_cm-1": 118, "symmetry": "B1", "allowed_in": "Raman and infrared", "gruneisen_parameter": 1.6, "slope_cm-1_per_GPa": 2.3, "kinetic_energy_and_motion": "Cu 85%"}, {"frequency_cm-1": 122, "symmetry": "A1", "allowed_in": "Raman and infrared", "gruneisen_parameter": 1.1, "slope_cm-1_per_GPa": 1.5, "kinetic_energy_and_motion": "Cu 52%, Fe 30%"}, {"frequency_cm-1": 124, "symmetry": "B2", "allowed_in": "Raman and infrared", "gruneisen_parameter": 0.8, "slope_cm-1_per_GPa": 1.1, "kinetic_energy_and_motion": "Fe 48%, Cu 30%, S 19%"}, {"frequency_cm-1": 132, "symmetry": "A1", "allowed_in": "Raman and infrared", "gruneisen_parameter": 1.1, "slope_cm-1_per_GPa": 1.7, "kinetic_energy_and_motion": "Cu 41%, Fe 35%, S 15%"}, {"frequency_cm-1": 145, "symmetry": "B2", "allowed_in": "Raman and infrared", "gruneisen_parameter": 2.1, "slope_cm-1_per_GPa": 3.6, "kinetic_energy_and_motion": "Cu 69%, Fe 23%"}, {"frequency_cm-1": 190, "symmetry": "B2", "allowed_in": "Raman and infrared", "gruneisen_parameter": 1.46, "slope_cm-1_per_GPa": 3.2, "kinetic_energy_and_motion": "S 37%, Cu 26%, Si 23%"}, {"frequency_cm-1": 195, "symmetry": "A1", "allowed_in": "Raman and infrared", "gruneisen_parameter": 1.94, "slope_cm-1_per_GPa": 4.5, "kinetic_energy_and_motion": "S 44%, Cu 30%, Si 23%; stretches Cu–S"}, {"frequency_cm-1": 209, "symmetry": "B1", "allowed_in": "Raman and infrared", "gruneisen_parameter": 1.75, "slope_cm-1_per_GPa": 4.3, "kinetic_energy_and_motion": "S 41%, Fe 24%, Cu 21%; stretches Cu–S"}, {"frequency_cm-1": 210, "symmetry": "A1", "allowed_in": "Raman and infrared", "gruneisen_parameter": 1.7, "slope_cm-1_per_GPa": 4.2, "kinetic_energy_and_motion": "S 37%, Cu 25%, Si 20%; stretches Cu–S"}, {"frequency_cm-1": 214, "symmetry": "A2", "allowed_in": "Raman", "gruneisen_parameter": 1.05, "slope_cm-1_per_GPa": 2.6, "kinetic_energy_and_motion": "S 53%, Si 25%, Fe 20%"}, {"frequency_cm-1": 225, "symmetry": "B2", "allowed_in": "Raman and infrared", "gruneisen_parameter": 1.47, "slope_cm-1_per_GPa": 3.9, "kinetic_energy_and_motion": "S 46%, Si 24%, Cu 18%; stretches Cu–S"}, {"frequency_cm-1": 249, "symmetry": "A2", "allowed_in": "Raman", "gruneisen_parameter": 2.46, "slope_cm-1_per_GPa": 7.2, "kinetic_energy_and_motion": "S 78%, Cu 21%; stretches Cu–S"}, {"frequency_cm-1": 274, "symmetry": "B2", "allowed_in": "Raman and infrared", "gruneisen_parameter": 1.69, "slope_cm-1_per_GPa": 5.4, "kinetic_energy_and_motion": "S 90%; stretches Cu–S"}, {"frequency_cm-1": 275, "symmetry": "B1", "allowed_in": "Raman and infrared", "gruneisen_parameter": 1.57, "slope_cm-1_per_GPa": 5.1, "kinetic_energy_and_motion": "S 77%; stretches Cu–S"}, {"frequency_cm-1": 276, "symmetry": "A1", "allowed_in": "Raman and infrared", "gruneisen_parameter": 1.64, "slope_cm-1_per_GPa": 5.3, "kinetic_energy_and_motion": "S 88%; stretches Cu–S"}, {"frequency_cm-1": 280, "symmetry": "B1", "allowed_in": "Raman and infrared", "gruneisen_parameter": 1.84, "slope_cm-1_per_GPa": 6.1, "kinetic_energy_and_motion": "S 97%; stretches Cu–S"}, {"frequency_cm-1": 282, "symmetry": "A2", "allowed_in": "Raman", "gruneisen_parameter": 1.96, "slope_cm-1_per_GPa": 6.5, "kinetic_energy_and_motion": "S 80%; stretches Cu–S"}, {"frequency_cm-1": 294, "symmetry": "A2", "allowed_in": "Raman", "gruneisen_parameter": 1.95, "slope_cm-1_per_GPa": 6.8, "kinetic_energy_and_motion": "S 81%; stretches Cu–S"}, {"frequency_cm-1": 294, "symmetry": "B1", "allowed_in": "Raman and infrared", "gruneisen_parameter": 1.88, "slope_cm-1_per_GPa": 6.5, "kinetic_energy_and_motion": "S 80%, Fe 16%"}, {"frequency_cm-1": 299, "symmetry": "A1", "allowed_in": "Raman and infrared", "gruneisen_parameter": 1.45, "slope_cm-1_per_GPa": 5.1, "kinetic_energy_and_motion": "S 87%; stretches Cu–S"}, {"frequency_cm-1": 310, "symmetry": "B2", "allowed_in": "Raman and infrared", "gruneisen_parameter": 1.29, "slope_cm-1_per_GPa": 4.7, "kinetic_energy_and_motion": "S 92%; stretches Cu–S"}, {"frequency_cm-1": 313, "symmetry": "B1", "allowed_in": "Raman and infrared", "gruneisen_parameter": 1.8, "slope_cm-1_per_GPa": 6.6, "kinetic_energy_and_motion": "S 87%; stretches Cu–S"}, {"frequency_cm-1": 315, "symmetry": "A2", "allowed_in": "Raman", "gruneisen_parameter": 1.56, "slope_cm-1_per_GPa": 5.8, "kinetic_energy_and_motion": "S 89%; stretches Cu–S"}, {"frequency_cm-1": 320, "symmetry": "B2", "allowed_in": "Raman and infrared", "gruneisen_parameter": 1.65, "slope_cm-1_per_GPa": 6.2, "kinetic_energy_and_motion": "S 80%, Fe 18%"}, {"frequency_cm-1": 320, "symmetry": "A1", "allowed_in": "Raman and infrared", "gruneisen_parameter": 1.44, "slope_cm-1_per_GPa": 5.4, "kinetic_energy_and_motion": "S 74%, Fe 22%"}, {"frequency_cm-1": 329, "symmetry": "B2", "allowed_in": "Raman and infrared", "gruneisen_parameter": 1.33, "slope_cm-1_per_GPa": 5.2, "kinetic_energy_and_motion": "S 75%, Fe 22%"}, {"frequency_cm-1": 331, "symmetry": "A1", "allowed_in": "Raman and infrared", "gruneisen_parameter": 1.45, "slope_cm-1_per_GPa": 5.7, "kinetic_energy_and_motion": "S 80%, Fe 16%"}, {"frequency_cm-1": 375, "symmetry": "A1", "allowed_in": "Raman and infrared", "gruneisen_parameter": 1.09, "slope_cm-1_per_GPa": 4.8, "kinetic_energy_and_motion": "S 100%"}, {"frequency_cm-1": 376, "symmetry": "B2", "allowed_in": "Raman and infrared", "gruneisen_parameter": 1.16, "slope_cm-1_per_GPa": 5.1, "kinetic_energy_and_motion": "S 98%"}, {"frequency_cm-1": 486, "symmetry": "B1", "allowed_in": "Raman and infrared", "gruneisen_parameter": 1.14, "slope_cm-1_per_GPa": 6.5, "kinetic_energy_and_motion": "Si 60%, S 40%; stretches Si–S"}, {"frequency_cm-1": 487, "symmetry": "A1", "allowed_in": "Raman and infrared", "gruneisen_parameter": 1.09, "slope_cm-1_per_GPa": 6.3, "kinetic_energy_and_motion": "Si 59%, S 41%; stretches Si–S"}, {"frequency_cm-1": 493, "symmetry": "A2", "allowed_in": "Raman", "gruneisen_parameter": 1.07, "slope_cm-1_per_GPa": 6.2, "kinetic_energy_and_motion": "Si 61%, S 38%; stretches Si–S"}, {"frequency_cm-1": 494, "symmetry": "A1", "allowed_in": "Raman and infrared", "gruneisen_parameter": 1.11, "slope_cm-1_per_GPa": 6.5, "kinetic_energy_and_motion": "Si 60%, S 40%; stretches Si–S"}, {"frequency_cm-1": 498, "symmetry": "B2", "allowed_in": "Raman and infrared", "gruneisen_parameter": 1.06, "slope_cm-1_per_GPa": 6.2, "kinetic_energy_and_motion": "Si 62%, S 38%; stretches Si–S"}, {"frequency_cm-1": 505, "symmetry": "B2", "allowed_in": "Raman and infrared", "gruneisen_parameter": 1.02, "slope_cm-1_per_GPa": 6.1, "kinetic_energy_and_motion": "Si 61%, S 39%; stretches Si–S"}], "bulk_modulus_GPa": 85, "percent_change_of_axes_for_1_percent_of_volume": {"a": 0.34, "b": 0.38, "c": 0.29}}, "ground_state": {"method": "r²SCAN", "program": "dft", "energy_above_hull_meV_per_atom": 0, "magnetic_order": "antiferromagnetic"}, "notes_on_the_results": {"notes": ["A separate calculation of its harmonic spectrum, by frozen waves, found no imaginary mode at its own wavevectors.", "The remaining notes are on the crystal's structure and ground state.", "Without a U, the gap in r²SCAN of a compound with moments on an open d shell can be several times too narrow."]}, "run_times": {"this_property": ["r²SCAN relaxation in a fixed cell, 7 runs (32 atoms, 75 k-points, spin-polarised): from 72 s (1 step) to 2.3 min (4 steps) on 16 vCPUs (AMD EPYC), summing to 13 min.", "r²SCAN finite-difference Γ-point phonons with their ground state, 3 runs (32 atoms, 48 k-points, spin-polarised): 25 to 35 min each on 16 vCPUs (AMD EPYC), summing to 86 min.", "Together these used 26 vCPU-hours."]}}